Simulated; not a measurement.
{"material": "amorphous Ca₀.₇Si₀.₃O₁.₃ on 4H-SiC", "family": "amorphous insulators on GaN and silicon carbide", "design": {"channel": "4H-SiC", "host": "Ca", "guest": "Si", "share": 0.3, "nitrogen": 0}, "what": "one cell of amorphous Ca₀.₇Si₀.₃O₁.₃", "formula": "Ca35O65Si15", "method": "Quenched from the melt with the learned potential PET-MAD, which also gave the vibrations, and relaxed with its cell in r²SCAN (our DFT code). The gap with vibrations is from one snapshot, so its difference from the gap at rest is noisy. A gap is at Γ. It passes over one filled level for every 20 anions, and up to as many empty ones that are spread over fewer than ten atoms. Our DFT code is version 0.2.0, and VASP is version 6.6.1, in our patched build r10. PET-MAD gives forces in two ways, as the gradient of its energy and by a quicker direct prediction, which needn't agree with it. This cell was quenched with the gradient, and the glasses in the method's own check against measurements with the direct forces. The optical permittivity is from r²SCAN in VASP.", "check_against_measurements": {"summary": "Barriers for holes were compared with 18 photoemission values from three groups, mostly of simple oxides on GaN. A change of insulator within one group's values was 0.63 eV off, against 1.03 eV for predicting no change, but among the metal oxides alone it was hardly better than predicting no change. Barriers for electrons failed the same check (1.6 eV off, no better than no change), and oxynitrides, the interface's own dipole and the other properties are unchecked.", "properties": {"barrier for holes": {"bar": "missed, with an error in a change of 0.63 eV, where 0.5 was allowed and predicting no change gives 1.03", "least_change_taken_as_resolved": "0.65 eV"}}, "failed": {"barrier for electrons": "an error in a change of 1.63 eV, against a bar of 0.50 and 1.60 for predicting no change"}}, "known_limit": "Against 12 measured cases on GaN and SiC, ten of this method's conduction edges were within about 0.8 eV, as often high as low. MgO's was about 3 eV too low, and that of an oxide of Al and Ti 1.5 eV too high. So a change in the barrier for electrons between insulators was no better than predicting none.", "caveats": ["By our own rule, a cell is partly crystallised if its cations' strongest Bragg peak is over half a perfect crystal's. Glassy ones have 0.15 to 0.4 of it, and some lie between.", "The hybrid's gaps of these glasses can miss those of real films by about 2 eV either way. Silica's is 9.9 eV against a measured 8.9 (Afanas'ev and Stesmans, 2000), and MgO's barriers on GaN are 2.3 eV for holes and 0.1 for electrons, against a measured 1.2 and 2.8 (Supardan and colleagues, 2019)."], "quench_ps": 14.4, "partly_crystallised": false, "density_g_cm3": 2.91, "optical_permittivity_zz": 2.863, "gap_ev": {"r2scan": 4.442, "hse06": 5.463, "dielectric_dependent_pbe0": 7.107, "dielectric_dependent_pbe0_with_vibrations": 6.72}, "cations": {"Ca": {"anions_around": 6.114, "median_bond_angstrom": 2.39}, "Si": {"anions_around": 4.0, "median_bond_angstrom": 1.631}}, "largest_force_left_ev_angstrom": 0.011, "structure_from_learned_potential": {"lattice_angstrom": [[11.806, 0.0, 0.0], [0.0, 11.806, 0.0], [0.0, 0.0, 11.806]], "sites_fractional": [["O", 0.1855, 0.7712, 0.7212], ["Ca", 0.1221, 0.3465, 0.7474], ["O", 0.8294, 0.036, 0.3851], ["O", 0.9456, 0.3562, 0.6614], ["Ca", 0.778, 0.4161, 0.0886], ["O", 0.9237, 0.2253, 0.4794], ["Si", 0.9888, 0.2528, 0.9968], ["Si", 0.8706, 0.8114, 0.8081], ["Ca", 0.0596, 0.877, 0.3198], ["Si", 0.5459, 0.0755, 0.9096], ["O", 0.5398, 0.1341, 0.0378], ["Ca", 0.5229, 0.7542, 0.2578], ["O", 0.0076, 0.2725, 0.1322], ["Ca", 0.0255, 0.0709, 0.8115], ["O", 0.6157, 0.1497, 0.8177], ["Si", 0.3543, 0.3392, 0.6572], ["Ca", 0.5602, 0.4619, 0.8581], ["Ca", 0.4714, 0.1359, 0.6794], ["O", 0.8724, 0.8303, 0.4181], ["Si", 0.3708, 0.6925, 0.9893], ["O", 0.397, 0.8428, 0.3845], ["O", 0.556, 0.3089, 0.1815], ["Si", 0.3921, 0.9586, 0.3092], ["O", 0.487, 0.347, 0.6942], ["O", 0.8014, 0.6077, 0.0557], ["Ca", 0.2613, 0.8234, 0.5336], ["O", 0.3449, 0.9928, 0.6129], ["O", 0.083, 0.4753, 0.3708], ["Ca", 0.1556, 0.3642, 0.2271], ["O", 0.4581, 0.5662, 0.4913], ["O", 0.6131, 0.729, 0.5346], ["Ca", 0.4169, 0.4745, 0.1298], ["O", 0.5529, 0.5821, 0.6954], ["O", 0.1198, 0.8352, 0.1154], ["O", 0.4156, 0.0633, 0.8672], ["O", 0.2137, 0.4727, 0.0728], ["O", 0.9087, 0.3571, 0.9526], ["Ca", 0.925, 0.7328, 0.1191], ["Si", 0.1857, 0.0994, 0.2413], ["O", 0.9231, 0.1321, 0.9688], ["Si", 0.509, 0.653, 0.5859], ["Ca", 0.7772, 0.2888, 0.8239], ["Ca", 0.185, 0.6682, 0.173], ["O", 0.668, 0.8958, 0.3201], ["Ca", 0.637, 0.9736, 0.1319], ["Ca", 0.2848, 0.9411, 0.0654], ["Si", 0.6606, 0.2711, 0.2717], ["O", 0.6857, 0.6406, 0.2507], ["O", 0.2774, 0.4541, 0.6546], ["O", 0.9167, 0.8423, 0.9357], ["O", 0.615, 0.9601, 0.9295], ["Ca", 0.9013, 0.1806, 0.2814], ["O", 0.383, 0.8207, 0.9429], ["O", 0.0441, 0.6112, 0.0262], ["Ca", 0.2176, 0.1095, 0.5275], ["Ca", 0.9314, 0.9992, 0.54], ["O", 0.4114, 0.7418, 0.6322], ["O", 0.4461, 0.6126, 0.9096], ["O", 0.6615, 0.3139, 0.9806], ["O", 0.8642, 0.9029, 0.2023], ["Ca", 0.3018, 0.6203, 0.7504], ["Ca", 0.2883, 0.2041, 0.9391], ["O", 0.7355, 0.8022, 0.7875], ["Ca", 0.5813, 0.7765, 0.8948], ["Ca", 0.7264, 0.0078, 0.7434], ["O", 0.293, 0.2479, 0.7413], ["O", 0.1667, 0.6657, 0.4596], ["O", 0.1229, 0.5023, 0.8499], ["O", 0.3296, 0.4217, 0.2874], ["Si", 0.1517, 0.5431, 0.9746], ["O", 0.0686, 0.1659, 0.642], ["Si", 0.0547, 0.608, 0.3995], ["O", 0.6249, 0.7587, 0.078], ["Ca", 0.5773, 0.4171, 0.5314], ["Ca", 0.5066, 0.8942, 0.5402], ["O", 0.6941, 0.1433, 0.2351], ["Si", 0.5503, 0.273, 0.0446], ["Si", 0.8056, 0.9119, 0.3288], ["O", 0.2406, 0.127, 0.119], ["O", 0.7381, 0.5042, 0.5221], ["Ca", 0.7433, 0.607, 0.6823], ["O", 0.7755, 0.3455, 0.2677], ["Ca", 0.998, 0.9834, 0.0667], ["Ca", 0.2834, 0.4945, 0.4556], ["O", 0.9192, 0.9098, 0.7197], ["Ca", 0.1027, 0.7881, 0.9005], ["O", 0.3542, 0.2859, 0.5281], ["Ca", 0.8952, 0.4225, 0.4749], ["O", 0.6137, 0.0312, 0.5991], ["O", 0.9498, 0.6126, 0.4886], ["O", 0.0549, 0.0574, 0.2403], ["O", 0.5998, 0.5274, 0.075], ["Ca", 0.7596, 0.6659, 0.4206], ["O", 0.4496, 0.9307, 0.1874], ["O", 0.9265, 0.691, 0.7673], ["Ca", 0.3039, 0.9219, 0.785], ["O", 0.2079, 0.1969, 0.3344], ["O", 0.0999, 0.9266, 0.5019], ["O", 0.1006, 0.2447, 0.913], ["O", 0.7453, 0.4774, 0.8149], ["Si", 0.9453, 0.2271, 0.615], ["O", 0.4488, 0.0631, 0.3755], ["O", 0.857, 0.1478, 0.6887], ["Ca", 0.4012, 0.2546, 0.3431], ["O", 0.0293, 0.6798, 0.2836], ["O", 0.2389, 0.6559, 0.9527], ["Ca", 0.9096, 0.5383, 0.8895], ["O", 0.5969, 0.2743, 0.3941], ["O", 0.2538, 0.9813, 0.2866], ["O", 0.377, 0.6755, 0.1258], ["Ca", 0.643, 0.0817, 0.4194], ["O", 0.1601, 0.9732, 0.9058], ["Si", 0.6765, 0.6344, 0.1128], ["Ca", 0.0293, 0.7531, 0.611], ["O", 0.4367, 0.3299, 0.995]]}, "structure_after_r2scan": {"lattice_angstrom": [[11.675, -0.065, 0.027], [-0.065, 12.267, -0.173], [0.027, -0.173, 11.412]], "sites_fractional": [["O", 0.198, 0.7488, 0.7129], ["Ca", 0.1216, 0.333, 0.7466], ["O", 0.8355, 0.0323, 0.3867], ["O", 0.9429, 0.3411, 0.6659], ["Ca", 0.7835, 0.4196, 0.089], ["O", 0.9123, 0.2314, 0.4696], ["Si", 0.9889, 0.244, 0.9965], ["Si", 0.872, 0.8113, 0.8104], ["Ca", 0.0524, 0.8735, 0.3142], ["Si", 0.5398, 0.0787, 0.9089], ["O", 0.5387, 0.1449, 0.0392], ["Ca", 0.5298, 0.7695, 0.2369], ["O", 0.0125, 0.2684, 0.1352], ["Ca", 0.0363, 0.0657, 0.8094], ["O", 0.6051, 0.1516, 0.813], ["Si", 0.3572, 0.3412, 0.6646], ["Ca", 0.5713, 0.4779, 0.8695], ["Ca", 0.4576, 0.1228, 0.6681], ["O", 0.8596, 0.8322, 0.4251], ["Si", 0.3678, 0.6886, 0.9953], ["O", 0.4019, 0.851, 0.3757], ["O", 0.563, 0.3123, 0.1899], ["Si", 0.3987, 0.9664, 0.3079], ["O", 0.4641, 0.4089, 0.7198], ["O", 0.792, 0.5984, 0.0212], ["Ca", 0.2761, 0.809, 0.5298], ["O", 0.3385, 0.9856, 0.605], ["O", 0.0727, 0.4796, 0.3679], ["Ca", 0.1558, 0.3617, 0.2335], ["O", 0.4107, 0.6005, 0.5556], ["O", 0.6018, 0.7207, 0.5112], ["Ca", 0.4108, 0.4784, 0.1367], ["O", 0.5748, 0.6211, 0.7175], ["O", 0.1206, 0.8328, 0.1228], ["O", 0.4079, 0.056, 0.8708], ["O", 0.208, 0.4793, 0.0872], ["O", 0.9106, 0.345, 0.9497], ["Ca", 0.9041, 0.7243, 0.1149], ["Si", 0.1882, 0.1005, 0.2423], ["O", 0.925, 0.1243, 0.9724], ["Si", 0.5117, 0.6801, 0.6107], ["Ca", 0.7731, 0.2871, 0.8133], ["Ca", 0.1784, 0.6725, 0.1815], ["O", 0.6618, 0.9081, 0.3189], ["Ca", 0.6359, 0.0016, 0.1358], ["Ca", 0.284, 0.94, 0.059], ["Si", 0.6702, 0.2817, 0.2799], ["O", 0.7098, 0.6648, 0.2264], ["O", 0.254, 0.4261, 0.6344], ["O", 0.9141, 0.8359, 0.9445], ["O", 0.6124, 0.9697, 0.9295], ["Ca", 0.9063, 0.1755, 0.2785], ["O", 0.3781, 0.8105, 0.9463], ["O", 0.0333, 0.6028, 0.0233], ["Ca", 0.2068, 0.0753, 0.5111], ["Ca", 0.9294, 0.9856, 0.5473], ["O", 0.4501, 0.7895, 0.6687], ["O", 0.4334, 0.6024, 0.9129], ["O", 0.6599, 0.3213, 0.978], ["O", 0.8649, 0.898, 0.2028], ["Ca", 0.3043, 0.5876, 0.7474], ["Ca", 0.2937, 0.2033, 0.9436], ["O", 0.7383, 0.8121, 0.7789], ["Ca", 0.5674, 0.782, 0.8639], ["Ca", 0.7265, 0.0097, 0.7534], ["O", 0.3038, 0.2486, 0.7486], ["O", 0.1627, 0.6705, 0.4342], ["O", 0.1346, 0.4906, 0.8515], ["O", 0.3352, 0.4173, 0.3041], ["Si", 0.149, 0.5411, 0.9812], ["O", 0.0647, 0.1557, 0.6263], ["Si", 0.0421, 0.6079, 0.3935], ["O", 0.6102, 0.7401, 0.0479], ["Ca", 0.5658, 0.4303, 0.5438], ["Ca", 0.5294, 0.8957, 0.5213], ["O", 0.7051, 0.1573, 0.2408], ["Si", 0.5498, 0.2796, 0.0477], ["Si", 0.8014, 0.9126, 0.3308], ["O", 0.2428, 0.1203, 0.1154], ["O", 0.7287, 0.5087, 0.5106], ["Ca", 0.7586, 0.6068, 0.6761], ["O", 0.7849, 0.3558, 0.2726], ["Ca", 0.9969, 0.9729, 0.0638], ["Ca", 0.2682, 0.5073, 0.4582], ["O", 0.9328, 0.9051, 0.727], ["Ca", 0.1032, 0.778, 0.8983], ["O", 0.4066, 0.278, 0.5471], ["Ca", 0.8845, 0.4182, 0.468], ["O", 0.619, 0.0302, 0.6013], ["O", 0.9464, 0.6133, 0.4975], ["O", 0.0577, 0.054, 0.2436], ["O", 0.5964, 0.5216, 0.0856], ["Ca", 0.7628, 0.6639, 0.4108], ["O", 0.4516, 0.9405, 0.1782], ["O", 0.9278, 0.6928, 0.769], ["Ca", 0.313, 0.9033, 0.7781], ["O", 0.2104, 0.1991, 0.3369], ["O", 0.1016, 0.9122, 0.5038], ["O", 0.1028, 0.2328, 0.9109], ["O", 0.7512, 0.4662, 0.7921], ["Si", 0.9416, 0.2191, 0.6066], ["O", 0.4623, 0.0667, 0.3764], ["O", 0.8531, 0.1395, 0.6792], ["Ca", 0.4092, 0.2544, 0.3512], ["O", 0.0025, 0.6729, 0.2788], ["O", 0.2312, 0.6539, 0.9657], ["Ca", 0.9167, 0.5233, 0.8734], ["O", 0.609, 0.2843, 0.4077], ["O", 0.2589, 0.9927, 0.2966], ["O", 0.3759, 0.6753, 0.1369], ["Ca", 0.6581, 0.1011, 0.4324], ["O", 0.1566, 0.9568, 0.9012], ["Si", 0.6734, 0.6315, 0.0913], ["Ca", 0.0352, 0.7546, 0.6095], ["O", 0.4309, 0.3308, 0.0076]]}, "run_times": ["r²SCAN and HSE06 on the channel's crystal in our DFT code (8 atoms): 8 s on 16 vCPUs (Intel Xeon).", "melt and quench of the insulator on the channel with PET-MAD, 10 runs (286 atoms): 1,380 to 2,929 s each on 16 vCPUs (AMD EPYC).", "r²SCAN relaxation of the stack in our DFT code, 10 runs (382 atoms): 188 to 644 s each on 16 vCPUs (AMD EPYC, Intel Xeon).", "melt, quench and vibrations of the glass with PET-MAD, on its energy's gradient, 6 runs (115 atoms): 4,352 to 6,070 s each on 4 vCPUs (AMD EPYC).", "r²SCAN relaxation of the glass in our DFT code, 6 runs (115 atoms): 104 to 885 s each on 16 vCPUs (AMD EPYC, Intel Xeon).", "levels of the glass in our DFT code, once with HSE06 and twice with dielectric-dependent PBE0, 6 runs (115 atoms): 193 to 770 s each on 16 vCPUs (AMD EPYC, Intel Xeon)."]}